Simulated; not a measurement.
{"material": "amorphous Zr₅₅Hf₂₁Ba₁₇Sc₇ oxide", "nominal_atomic_percent": {"Ba": 6.08, "Hf": 7.51, "O": 64.22, "Sc": 2.5, "Zr": 19.68}, "how_its_cells_were_made": "The learned potential PET-MAD-S 1.6 cooled 6 melts of about 100 atoms (starting temperature 3600 to 4400 K) at 79 to 98 K/ps, with its pressure corrected to DFT's, to 45% of their starting temperature, and then to 300 K in a few ps. VASP, in r²SCAN+rVV10 without spin, then relaxed each glass's atoms and volume at 0 K. Springs kept the hot anions from pairing. So fast a quench leaves more disorder than a real glass has, and the composition may really crystallise or unmix.", "cell": "Number 4 of 6. One cell's values scatter about the glass's.", "atoms_in_the_cell": {"Ba": 6, "Hf": 8, "O": 65, "Sc": 2, "Zr": 20}, "structure": {"method": "A learned potential's quench, last relaxed in r²SCAN+rVV10 by our DFT code.", "cubic_cell_side_angstrom": 11.228, "positions_angstrom": {"Ba": [[4.64, 9.5, 6.21], [8.71, 1.9, 8.13], [5.39, 7.62, 2.35], [0.19, 4.04, 5.5], [8.89, 9.33, 8.05], [4.07, 5.26, 5.44]], "Hf": [[4.31, 3.86, 0.12], [3.3, 1.81, 5.53], [7.32, 9.88, 0.51], [0.78, 0.75, 7.96], [1.71, 2.2, 2.74], [4.99, 2.31, 8.39], [2.48, 1.06, 11.0], [9.37, 1.84, 3.42]], "O": [[6.38, 3.2, 7.15], [9.37, 2.51, 10.97], [2.43, 3.23, 4.36], [9.77, 6.76, 9.82], [8.28, 0.07, 10.69], [4.82, 0.95, 6.79], [3.44, 2.36, 9.8], [6.43, 8.23, 4.71], [3.52, 7.49, 10.57], [1.33, 0.54, 1.43], [2.77, 7.47, 5.57], [6.25, 0.02, 4.08], [9.62, 10.83, 4.15], [10.49, 0.19, 9.18], [6.19, 3.56, 0.58], [8.52, 8.27, 11.22], [4.01, 5.36, 1.42], [3.44, 3.17, 7.08], [1.5, 8.5, 0.47], [2.7, 7.78, 2.53], [8.04, 6.2, 7.16], [0.75, 9.01, 5.87], [0.69, 8.4, 9.13], [5.33, 6.5, 7.5], [6.56, 5.28, 4.28], [2.28, 5.65, 7.61], [7.91, 9.53, 2.45], [2.94, 0.72, 3.66], [9.73, 3.85, 3.36], [10.39, 7.76, 2.02], [8.2, 4.69, 9.43], [0.45, 6.04, 0.6], [0.78, 9.7, 3.28], [6.27, 9.15, 8.24], [0.97, 2.64, 7.79], [0.79, 5.99, 3.84], [6.41, 1.8, 9.66], [3.51, 2.22, 1.29], [10.56, 0.23, 6.65], [3.3, 8.58, 8.23], [8.93, 6.16, 3.69], [2.1, 11.16, 9.26], [4.9, 4.22, 9.29], [11.04, 6.53, 6.94], [7.43, 10.99, 6.29], [9.63, 3.87, 7.12], [9.57, 0.63, 1.81], [8.88, 8.47, 5.53], [6.21, 0.44, 1.17], [2.48, 4.72, 10.66], [7.7, 2.54, 2.39], [5.01, 2.2, 4.37], [8.35, 2.08, 5.11], [1.95, 0.43, 6.21], [9.36, 4.93, 0.92], [3.23, 10.47, 0.17], [6.37, 6.39, 9.91], [0.17, 4.56, 9.33], [4.26, 10.04, 2.63], [0.69, 3.66, 1.77], [0.72, 2.06, 10.64], [0.19, 1.58, 3.94], [10.59, 9.91, 0.4], [7.11, 6.02, 1.51], [5.81, 8.89, 11.07]], "Sc": [[10.01, 9.79, 2.36], [1.43, 7.82, 4.16]], "Zr": [[6.51, 5.11, 8.26], [2.39, 9.83, 1.95], [1.51, 7.54, 7.26], [4.92, 0.71, 2.75], [2.17, 4.05, 8.71], [7.8, 9.87, 4.6], [7.37, 1.94, 0.3], [0.32, 10.84, 5.07], [6.54, 1.49, 5.58], [8.06, 6.18, 10.98], [2.48, 6.47, 0.7], [9.81, 5.47, 8.16], [10.73, 7.93, 11.17], [5.23, 7.89, 9.21], [10.99, 3.92, 11.17], [10.6, 5.73, 2.51], [2.37, 9.18, 9.92], [10.37, 0.65, 11.13], [7.78, 6.78, 5.24], [7.71, 4.6, 2.77]]}}, "density": {"method": "The volume that VASP's r²SCAN+rVV10 gave after the learned potential's quench.", "known_error": "It was 4% from the measured density (root mean square) in 45 oxide glasses and dense films.", "g_per_cm3": 6.11}, "thermal_conductivity": {"method": "Calculated by the harmonic theory of Allen and Feldman, in r²SCAN+rVV10 without spin, by our plane-wave PAW DFT code. That relaxed the cell's atoms again at its volume, to 0.003 eV/Å, and found its force constants by perturbation theory, at 500 eV and Γ. They were interpolated to 4×4×4 wavevectors, with the long-ranged forces of the Born charges. A mode's diffusivity sums its couplings to the others by the heat flux, and we gave that sum's delta function a Gaussian's standard deviation of 1.1 meV, which is four spacings of the lower half of the modes. The modes have Bose–Einstein statistics, and the structure is frozen at every temperature. Anharmonicity, the long free paths of sound waves, any electrons' heat and a film's interfaces are left out.", "known_error": "It usually reads low, and it failed its check on films. For about 55 bulk oxide glasses at room temperature, it gave a median 0.8 of the measured value, and 0.65 to 1.1 for eight in ten. About a quarter of those were measured as diffusivities, which we multiplied by our own heat capacities. For 19 oxide and nitride films the median was 0.8 too, but that range was 0.5 to 1.6, and it predicted the changes between one laboratory's films no better than assuming none. In–Zn and In–Ga–Zn oxides read 0.45 to 0.75, and no oxide of Hf or Zr could be checked. Other temperatures are nearly unchecked, and the cold values can be much lower still, as Si₃N₄'s was at 100 K.", "at_300_k_w_per_m_k": 0.786, "along_x_y_and_z_at_300_k_w_per_m_k": [0.759, 0.796, 0.802], "by_temperature_w_per_m_k": {"100 K": 0.392, "150 K": 0.543, "200 K": 0.653, "250 K": 0.731, "300 K": 0.786, "400 K": 0.853, "500 K": 0.89, "600 K": 0.912}}, "dielectric_response": {"method": "Perturbation theory in r²SCAN+rVV10 by our DFT code, on a shifted 2×2×2 mesh, with the ions' part from the harmonic modes at Γ. One soft mode can dominate that part in a cell.", "known_error": "These weren't themselves checked against measurements. In 356 oxide cells both constants were a median 2% above those of a method in VASP, whose static constant erred by about 25% against measured oxides. That one was 1.6 to 1.8 times too high for five of nine films with much La or Zr, and only 0.4 to 0.6 of the four highest measured constants, those of Nb₂O₅, SrTa₂O₆, LaLuO₃ and a bismuth borate.", "electronic_dielectric_constant": 4.21, "static_dielectric_constant": 20.2, "mean_born_charges_e": {"Ba": 2.86, "Hf": 4.81, "O": -2.5, "Sc": 3.6, "Zr": 4.97}}, "run_times": ["r²SCAN+rVV10 relaxation, perturbation theory with a field and Allen–Feldman sums in our DFT code (101 atoms): 734 s on 16 vCPUs (AMD EPYC)."]}